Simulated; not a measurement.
{"formula": "Ac", "space_group": "Fm-3m", "property": "relaxed structure and formation energy", "method": {"name": "r²SCAN", "program": "dft", "known_error": "On elements in our tests, it missed measured volumes by 1.5% on average."}, "notes": ["A learned potential took the relaxation's first steps, and DFT finished it. No distortion of lower symmetry was looked for, except any that an order of spins or orbitals brings, so the crystal may be unstable against one.", "The values with spin–orbit coupling rest on a further run, with no atom moved. All the others leave it out.", "The hull is built from a list of measured and predicted phases of these elements, in the same method. Most of those were relaxed by a learned potential and then loosely by DFT, which in a few left the potential's cell as it was.", "The states at the Fermi level are averaged over about 0.1 eV.", "The formation energy is relative to fcc Ac.", "A real form can lie above another if it is made at high pressure or temperature. DFT can also misrank two forms, as r²SCAN puts rutile above anatase, and hcp Co above bcc.", "Actinium has no stable isotope, so this crystal is radioactive."], "caution": "Some of these results are doubtful; see the notes after them.", "structure": {"cell": {"a": 5.698}, "sites": [["Ac", "4a", 0, 0, 0]], "relaxed_in": "r²SCAN", "before_relaxation": {"source": "a calculated one from the Materials Project", "space_group": "Fm-3m", "cell": {"a": 5.696}, "sites": [["Ac", "4a", 0, 0, 0]]}}, "values": {"formation_energy_eV_per_atom": 0.0, "energy_above_hull_meV_per_atom": 18, "cohesive_energy_eV_per_atom": 3.52, "band_gap_eV": 0.0, "states_at_fermi_level_per_eV_per_atom": 1.91, "unenhanced_sommerfeld_coefficient_mJ_per_K2_per_mol_of_atoms": 4.51, "density_g_per_cm3": 8.15, "volume_Å3_per_atom": 46.24, "magnetic_order": "none", "formation_energy_with_spin_orbit_eV_per_atom": 0.0, "band_gap_with_spin_orbit_eV": 0.0, "states_at_fermi_level_with_spin_orbit_per_eV_per_atom": 1.78, "dimensions_of_bonding": 3, "is_polar": false, "nearest_neighbours_Å": {"Ac–Ac": 4.03}, "neighbours": {"Ac": "12 Ac at 4.03 Å [cuboctahedron]"}}, "measured": ["Measured on Ac (fcc, Fm-3m): density 10.07 g/cm³ (298 K, X-ray).", "Measured on Ac (fcc, Fm-3m): density 10060 kg/m³."], "notes_on_the_results": {"notes": ["The crystal lies 18 meV per atom above another structure of this formula, one from the Materials Project in space group P6_3/mmc. That structure has a formation energy of −0.018 eV per atom and 45.7 Å³ per atom, and is listed with 4 atoms in its primitive cell. On its own mesh of k-points, that structure's gap is zero in r²SCAN.", "The relaxed crystal is itself among the listed phases, one from the Materials Project, and the Materials Project or the COD lists a sample in its space group.", "This formula's usual form at room temperature is the crystal's own structure, though that isn't the lowest in this calculation.", "No lower state came from starting with parallel spins."]}, "run_times": {"relaxation_and_ground_state": ["r²SCAN single point, 3 runs (1 atom): from 2 s (11×11×11 k-mesh, light settings) to 7 s (11×11×11 k-mesh, spin-polarised, light settings) on 4 vCPUs (AMD EPYC), summing to 14 s.", "r²SCAN relaxation, 2 runs (1 atom): 14 s (2,000 k-points, 6 steps) and 14 s (17×17×17 k-mesh, 4 steps) on 4 vCPUs (AMD EPYC).", "r²SCAN single point with band energies (1 atom, 1,024 k-points, bands at 145 k-points): 4 s on 4 vCPUs (AMD EPYC).", "r²SCAN single point with density of states (1 atom, 14×14×14 k-mesh): 5 s on 4 vCPUs (AMD EPYC).", "r²SCAN+SOC single point with density of states (1 atom, 14×14×14 k-mesh): 21 s on 4 vCPUs (AMD EPYC).", "Together these used 4.8 vCPU-minutes."]}}